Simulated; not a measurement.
{"formula": "Ba2MgPt4Ga3", "space_group": "P-4m2", "property": "optical response and colour of a metal", "method": {"name": "r²SCAN", "program": "dft", "known_error": "In our tests on 21 metals, its reflectance near 633 nm missed the measured one by 4 percentage points in the median, but by 19 to 28 in copper, TiN and AuAl₂, and in an earlier test by 38 in VN."}, "notes": ["The spectrum is that of independent particles, without local fields or spin–orbit coupling. The free electrons' damping isn't calculated, but taken as 0.1 eV. The transitions between bands are smeared by 0.1 eV, and their lifetimes, which would smooth peaks and dips, are left out.", "A reflectance is a flat surface's at normal incidence, and the colour is that of its mirror reflection in daylight. They and ε are means over polarisations. The film is free-standing and has that mean ε, and the sunlight is AM1.5G. The sphere is far smaller than the wavelength, and a value for a range is a mean over photon energy. The dip is the lowest clear local minimum from 390 to 750 nm, and its place is only rough.", "The lowest plasmon is taken as the first energy at which ε₁ rises through zero with an ε₂ under 2, or under 5 if that zero is sharp. The strongest peak of energy loss can lie far higher. Over 8 eV ε₁ often grazes zero, so the plasmon can be many eV wide, and another zero could have counted. Its energy hasn't been tested against measurement."], "structure": {"cell": {"a": 4.465, "c": 10.692}, "sites": [["Ba", "2g", 0, 0.5, 0.2568], ["Mg", "1a", 0, 0, 0], ["Pt", "1c", 0.5, 0.5, 0.5], ["Pt", "1d", 0, 0, 0.5], ["Pt", "2g", 0, 0.5, 0.8649], ["Ga", "1b", 0.5, 0.5, 0], ["Ga", "2g", 0, 0.5, 0.6166]], "relaxed_in": "r²SCAN", "starting_structure": "a calculated one from the Alexandria database"}, "values": {"unscreened_plasma_energy_of_free_electrons_eV": 4.58, "least_unscreened_plasma_energy_over_polarisations_eV": 3.66, "polarisation_of_plasmon_and_onset": "across c", "lowest_plasmon_eV": 11.85, "interband_onset_eV": null, "reflectance_percent": {"450 nm": 43, "550 nm": 58, "633 nm": 59, "650 nm": 57}, "permittivity_at_633_nm": {"ε1": -4.9, "ε2": 15}, "dip_in_reflectance": {"wavelength_nm": 670, "reflectance_percent": 56}, "interband_ε2": {"0.5 eV": 68, "0.75 eV": 49, "1 eV": 31, "1.25 eV": 23, "1.5 eV": 16, "2 eV": 15, "3 eV": 8.1, "5 eV": 5.2}, "plasmonic_quality_−ε1/ε2_at_633_nm": 0.33, "colour_CIELAB": {"L*": 80, "a*": -2, "b*": 14, "C*": 14}, "sunlight_absorbed_by_an_opaque_piece_percent": 38, "daylight_through_a_10_nm_film_percent": 36, "width_of_hyperbolic_range_eV": 0.0, "absorption_of_a_small_sphere_in_water_um2_per_um3": {"400 to 700 nm": 26, "700 to 1350 nm": 6.7}, "mean_interband_ε2_from_800_to_2500_nm": 36}, "ground_state": {"method": "r²SCAN", "program": "dft", "energy_above_hull_meV_per_atom": 53, "magnetic_order": "none"}, "notes_on_the_results": {"notes": ["The free electrons' plasma energy is 4.58 eV (5.0 across c and 3.7 along c). The plasmon is given for light polarised across c, where the crystal conducts best. That polarisation's ε₁ first rises through zero at 1.84 eV, but with an ε₂ of 14 that is too damped to count as a plasmon. The lowest zero that is sharp, or has little loss, is the plasmon at 11.85 eV.", "For light polarised across c, the ε₂ of the transitions between bands is already over 1 at 0.3 eV, the lowest energy that is looked at, so no onset is given. A clear window, in which it stays under 1 just above the plasmon, is looked for only where the plasmon lies under 5 eV.", "At 633 nm, by axis, ε is −1.6 + 17i across c and −12 + 12i along c. Depending on the polarisation, it reflects 53% across c and 70% along c, a contrast of 17 points.", "Between 0.5 and 5 eV, a small sphere of it in water absorbs with its most prominent peak at 2.64 eV, where its cross-section for each volume is 39 μm² per μm³ and ε is −2.9 + 4.2i for the polarisation that absorbs most. By 5 eV that cross-section has risen further, to 82. The sphere's plasmon needs ε₁ near −3.5 and a small ε₂.", "From 5.98 eV to 6.93 eV, ε₁ is negative for one polarisation and positive for another, and that is the widest of several such stretches. But to count as hyperbolic it has to be larger in size than ε₂ in both, and no such range is 0.05 eV wide. Within that stretch it comes nearest at 6.44 eV, where ε is 0.50 + 3.7i across c and −0.81 + 3.2i along c."]}, "run_times": {"this_property": ["r²SCAN single point with independent-particle optics (10 atoms, 294 k-points, 147-point k-mesh for the optics, 166 bands, k·p interpolation between the k-points): 1.7 min on 4 vCPUs (AMD EPYC)."]}}